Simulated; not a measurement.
{"formula": "CsAlTe3", "space_group": "P2_1/c", "property": "Bader charges", "method": {"name": "r²SCAN+rVV10, with Bader's analysis of the density", "program": "our DFT code", "known_error": "In our tests on over 100 crystals, our DFT code's and VASP's mean charges of an element differed by 0.01 e in the median, and by about 0.3 e at most, in perchlorates, where our DFT code's match a calculation with all the electrons."}, "notes": ["Sites are numbered by element in the order of the structure's list, and are given only where an element's atoms differ by 0.05 e or more.", "A Bader charge is not an oxidation state: in a salt it's usually smaller, and in an alloy it also counts how the atoms share the space.", "Our own script averages the atoms' charges, and gives any maximum of the density on a bond between two like atoms of a non-metal or metalloid to those atoms.", "The values leave out spin–orbit coupling.", "The remaining notes are on the crystal's structure and ground state.", "The gap in r²SCAN+rVV10 is typically 20 to 30% too narrow, by our tests."], "values": {"mean_charges_e": {"Cs": 0.8, "Al": 2.0, "Te": -0.93}, "charges_of_unlike_sites_e": {"Te1": -0.7, "Te2": -0.73, "Te3": -1.37}, "mean_basin_volumes_Å3": {"Cs": 41.8, "Al": 7.9, "Te": 48.9}}, "structure": {"cell": {"a": 8.08, "b": 13.905, "c": 7.183, "beta": 103.12}, "sites": [["Cs", "4e", 0.2392, 0.0794, 0.2067], ["Al", "4e", 0.3246, 0.7263, 0.3483], ["Te", "4e", 0.044, 0.6789, 0.8547], ["Te", "4e", 0.2248, 0.5687, 0.1546], ["Te", "4e", 0.49, 0.1676, 0.8261]], "relaxed_in": "r²SCAN+rVV10", "starting_structure": "a calculated one from the Materials Project"}, "ground_state": {"method": "r²SCAN+rVV10", "program": "our DFT code", "energy_above_hull_meV_per_atom": 8, "magnetic_order": "none"}, "run_times": {"this_property": ["Our DFT code, r²SCAN+rVV10 single point with Bader charges (20 atoms, 48 k-points): 27 s on 16 vCPUs (AMD EPYC)."]}}